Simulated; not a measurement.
{"formula": "Cd4TeSe3", "space_group": "R3m", "property": "relaxed structure and formation energy", "method": {"name": "r²SCAN+rVV10", "program": "dft", "known_error": "On compounds with a large volume per atom in our tests, it missed measured formation enthalpies by 0.06 eV per atom and volumes by 1.7% on average. Its competing phases and elements may have used one too. Put on one zero, their energies agreed within 0.13 meV per atom in nine of ten, but about one magnetic run in fifty ended in another state."}, "notes": ["A learned potential took the relaxation's first steps, and DFT finished it. No distortion of lower symmetry was looked for, except any that an order of spins or orbitals brings, so the crystal may be unstable against one.", "The values with spin–orbit coupling rest on a further run, with no atom moved. All the others leave it out.", "The hull is built from a list of measured and predicted phases of these elements, in the same method. Most of those were relaxed by a learned potential and then loosely by DFT, which in a few left the potential's cell as it was.", "A label such as Cd1 counts that element's sites, in the structure's order.", "The formation energy is relative to hcp Cd, trigonal Te and trigonal Se.", "Its two gaps alone don't show whether spin–orbit coupling has inverted the bands.", "With spin–orbit coupling a gap in r²SCAN+rVV10 is usually too narrow, unless the bands are inverted, so it needn't be nearer the real one than the gap without."], "caution": "Some of these results are doubtful; see the notes after them.", "values": {"formation_energy_eV_per_atom": -0.66, "energy_above_hull_meV_per_atom": 14, "cohesive_energy_eV_per_atom": 2.65, "band_gap_eV": 0.48, "gap_is_direct": true, "least_direct_gap_eV": 0.48, "density_g_per_cm3": 5.66, "volume_Å3_per_atom": 29.87, "magnetic_order": "none", "formation_energy_with_spin_orbit_eV_per_atom": -0.656, "band_gap_with_spin_orbit_eV": 0.22, "least_direct_gap_with_spin_orbit_eV": 0.22, "dimensions_of_bonding": 3, "is_polar": true, "nearest_neighbours_Å": {"Cd–Se": 2.63, "Cd–Te": 2.77}, "neighbours": {"Cd1": "1 Se at 2.63 Å and 3 Te at 2.77 Å [CdSeTe₃ tetrahedron, angles 105 to 114°]", "Cd2": "3 Se at 2.67 Å and 1 Te at 2.82 Å [CdSe₃Te tetrahedron]", "Cd3 and Cd4": "4 Se at 2.65 to 2.66 Å [CdSe₄ tetrahedron]", "Te": "4 Cd (3 at 2.77 and 1 at 2.82 Å)", "Se1, Se2 and Se3": "4 Cd at 2.63 to 2.67 Å"}, "lowest_mixture_of_other_formulas": [{"formula": "CdSe", "space_group": "P6_3mc", "share_of_atoms": 0.75, "formation_energy_eV_per_atom": -0.726, "structure_is_from": "the Materials Project"}, {"formula": "CdTe", "space_group": "F-43m", "share_of_atoms": 0.25, "formation_energy_eV_per_atom": -0.517, "structure_is_from": "the Materials Project"}], "energy_above_that_mixture_meV_per_atom": 14}, "structure": {"cell": {"a": 4.388, "c": 42.991}, "sites": [["Cd", "3a", 0, 0, 0], ["Cd", "3a", 0, 0, 0.2419], ["Cd", "3a", 0, 0, 0.4943], ["Cd", "3a", 0, 0, 0.747], ["Te", "3a", 0, 0, 0.3074], ["Se", "3a", 0, 0, 0.0612], ["Se", "3a", 0, 0, 0.5559], ["Se", "3a", 0, 0, 0.8085]], "relaxed_in": "r²SCAN+rVV10", "before_relaxation": {"source": "a calculated one from the Alexandria database", "space_group": "R3m", "cell": {"a": 4.457, "c": 43.674}, "sites": [["Cd", "3a", 0, 0, 0], ["Cd", "3a", 0, 0, 0.2423], ["Cd", "3a", 0, 0, 0.4947], ["Cd", "3a", 0, 0, 0.7472], ["Te", "3a", 0, 0, 0.3077], ["Se", "3a", 0, 0, 0.0612], ["Se", "3a", 0, 0, 0.5562], ["Se", "3a", 0, 0, 0.8087]]}}, "notes_on_the_results": {"notes": ["With a gap as narrow as this crystal's, r²SCAN+rVV10 can put the wrong valley lowest, as it does in Ge.", "Through its 3 Te and 1 Se, Cd1 shares corners with 12 Cd (Cd–Se/Te–Cd 105 to 114°). Through its 1 Te and 3 Se, Cd2 shares corners with 12 Cd (Cd–Se/Te–Cd 108 to 114°). Through their 4 Se, Cd3 and Cd4 each share corners with 12 Cd (Cd–Se–Cd 108 to 111°).", "Another structure of this formula, one from the Materials Project in space group Pmm2, lies 6 meV per atom below the crystal. That structure has a formation energy of −0.665 eV per atom and 29.9 Å³ per atom, and is listed with 8 atoms in its primitive cell. On its own mesh of k-points, that structure's gap is 0.8 eV in r²SCAN+rVV10 (a full calculation, which looks between those k-points, may find it up to 1 eV narrower, or closed).", "No moments survive from a start with parallel spins.", "The band gap is direct, at Γ.", "In r²SCAN+rVV10, a gap as narrow as this crystal's is often half the real one, or less."]}, "run_times": {"relaxation_and_ground_state": ["The learned potential PET-MAD, first guess at the structure, which DFT may not use (8 atoms): 14 s on 4 vCPUs (AMD EPYC).", "r²SCAN+rVV10 single point, 4 runs (8 atoms): from 8 s (64 k-points) to 15 s (196 k-points) on 4 vCPUs (AMD EPYC), summing to 45 s.", "r²SCAN+rVV10 relaxation (8 atoms, 100 k-points, 5 steps): 17 s on 4 vCPUs (AMD EPYC).", "r²SCAN+rVV10 single point with band energies, 2 runs (8 atoms, 98 k-points): 12 s (bands at 3 k-points) and 22 s (bands at 59 k-points) on 4 vCPUs (AMD EPYC).", "r²SCAN+rVV10+SOC single point with band energies, 2 runs (8 atoms, 64 k-points): 11 s (bands at 6 k-points) and 13 s (with a search for the band edges over many further k-points) on 16 vCPUs (AMD EPYC).", "Together these used 14 vCPU-minutes."]}}